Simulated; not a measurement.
{"fragment": "SiF3", "formula": "SiF3", "face": "CoSi₂(111)", "about": "Part of a network of reactions for the thermal atomic layer deposition of CoSi2 on itself. The slab was cut from the crystal at rev-vdW-DF2's lattice (a = 5.349 Å), and is 10.7 Å thick, with its lowest 50% of atoms held and Si outermost. In rev-vdW-DF2 it had the lowest surface energy of 18 endings of 9 low-index faces that aren't polar, each in its smallest cell, at chemical potentials midway between those of the film's equilibria with its two neighbouring solids. In rev-vdW-DF2's tests of this slab with Cl, CO and an adatom, a finer k-mesh than the energies' moved an energy of adsorption by up to 0.02 eV (1.6%), a wider cell (where the site was the same) by 0.01 eV (1.2%), and more held layers by 0.09 eV (7.5%), where the percentages are of those energies' mean size.", "method": "Plane-wave PAW DFT. rev-vdW-DF2 made the structures and vibrations, from starts that learned potentials proposed, and r²SCAN+rVV10, optB88-vdW and RPBE are single points on those structures. optB88-vdW is close kin to rev-vdW-DF2, so their agreement shows little, and RPBE has no dispersion, so it binds large fragments too weakly. A star marks what is adsorbed. Each fragment is alone in its cell on a clean face, where a film that grows is crowded and rough. Energies are electronic, with no zero-point energy unless they say so. The slab is Co36Si72, with its lowest 54 atoms held, in a cell of 1.12 nm² by 27.5 Å, with a dipole correction. Its k-mesh is 2×2 shifted for structures and 3×3 shifted for energies, which are extrapolated from a Gaussian smearing of 0.2 eV. Each energy had a search for lower electronic states. rev-vdW-DF2's also tested for a magnet, and the other methods have spin only where it found one. Free molecules and solids were relaxed in rev-vdW-DF2 too, in cells and meshes of their own, and each method has one cutoff for them and the slab. Atoms count as bonded within 1.22 times the sum of their covalent radii plus 0.1 Å, and hollows of different stacking aren't told apart. Wavenumbers are with the slab held still, so by the reduced mass the stretch of a bond to one of its atoms is too low, by up to about half where that atom is much the lighter.", "search": "The learned potential PET-MAD relaxed 112 starts, which were made by docking it at random sites. It then tried 64 changes to the lowest. Another learned potential relaxed 144 more starts. DFT relaxed 3 of the proposed structures.", "known_errors": ["Against 9 binding energies of H, O and small molecules on Ru, Rh and Ir, derived from measurements, the mean absolute error was 0.33 eV (29% of the mean size) in rev-vdW-DF2, 0.49 (43%) in r²SCAN+rVV10, 0.33 (29%) in optB88-vdW and 0.29 (25%) in RPBE. In rev-vdW-DF2, all of them were too strong. RPBE's error is mostly that of NH₃ and two alkanes, which it binds too weakly or not at all. In rev-vdW-DF2, 7 differences between them of over 0.2 eV (0.61 on average) were 25% off, and 100% had the right sign. So rev-vdW-DF2 missed our pass mark (0.2 eV and 25%, with differences under 50% off and 85% right in sign). Trends between faces are barely tested. No measured case had a halogen, a precursor or a large ligand, or was on Mo or a compound.", "A random 75 early fragments were searched again, about three times as hard and from another seed. In rev-vdW-DF2 that found a state over 0.1 eV lower (3% of a mean formation energy) in 6 of them, by at most 0.8 eV. The larger ones among them had had about 50 to 65 starts on PET-MAD, where later ones have 112."], "first_starts_that_became_something_else_on_PET-MAD": {"SiF2* + F*": 1}, "formation_energy_eV": {"reaction": "3 HF(g) + SiH4(g) → SiF3* + 3.5 H2(g)", "rev-vdW-DF2": -4.72, "r²SCAN+rVV10": -5.14, "optB88-vdW": -4.87, "RPBE": -3.85, "range": "1.29 eV, 28% of their mean size (0.42 eV without RPBE)", "signs": "agree"}, "in_rev-vdW-DF2": {"bonded": "Si to 1 Co and 3 Si", "bonds_to_the_slab_Å": {"Si2–Co(s)": [2.29], "Si2–Si(s)": [2.92, 2.92, 2.92]}, "own_bonds_Å": {"F1–Si2": 1.61, "Si2–F3": 1.61, "Si2–F4": 1.61}, "bader_charge_e": -0.15, "bader_charges_e": {"F1": -0.86, "Si2": 2.43, "F3": -0.86, "F4": -0.86}, "work_function_eV": {"clean": 5.15, "with_it": 5.78}, "d_band_centre_of_the_bonded_atoms_when_clean_eV": -1.26, "largest_move_of_a_slab_atom_Å": 0.24, "wavenumbers_cm-1": "46 58 59 168 168 169 293 293 417 764 847 847", "poses_and_their_eV_above_it_on_the_structures_mesh": [["Si to 1 Co and 3 Si", 0.0], ["Si to 1 Si", 0.45]], "structure_Å": "F1 0.00 0.00 2.53; Si2 1.26 -0.74 1.85; F3 1.25 -2.20 2.53; F4 2.53 -0.02 2.53; Co(s) 1.27 -0.74 -0.44; Si(s) -0.68 -1.86 -0.02; Si(s) 3.21 -1.86 -0.01; Si(s) 1.26 1.51 -0.02"}, "run_times": ["a search for a fragment's poses with the learned potential PET-MAD (112 atoms): 681 s on 16 vCPUs (AMD EPYC).", "relaxations with a learned potential, and not DFT (112 atoms): 28 s on one shared H100.", "rev-vdW-DF2 relaxation of a slab, 4 runs (108 to 112 atoms): 32 to 120 s each on 16 vCPUs (AMD EPYC).", "rev-vdW-DF2 single point on a slab, with a search for lower electronic states, 3 runs (108 to 112 atoms): 19 to 255 s each on 16 vCPUs (AMD EPYC).", "r²SCAN+rVV10 single point on a slab, with a search for lower electronic states, 2 runs (108 to 112 atoms): 115 to 246 s each on 16 vCPUs (AMD EPYC, Intel Xeon).", "optB88-vdW single point on a slab, with a search for lower electronic states, 2 runs (108 to 112 atoms): 45 to 56 s each on 16 vCPUs (AMD EPYC).", "RPBE single point on a slab, with a search for lower electronic states, 2 runs (108 to 112 atoms): 34 to 96 s each on 16 vCPUs (AMD EPYC, Intel Xeon).", "rev-vdW-DF2 force constants of an adsorbate by finite differences in the DFT code (112 atoms): 517 s on 16 vCPUs (Intel Xeon)."]}